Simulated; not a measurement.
{"formula": "Y5CuZn4", "space_group": "P4/mmm", "property": "orbital make-up of the electronic states", "method": {"name": "r²SCAN, with Löwdin's projections of the states", "program": "our DFT code", "known_error": "In our tests on 61 crystals, our DFT code and VASP agreed within 0.05 eV on a centre and 1 point on a share nine times in ten, but another choice of orbitals often changes a share by 10 to 60% of itself, and typically moves a centre by 0.1 eV, or by 0.3 for an early metal's d and 0.7 for a metal's p."}, "notes": ["Our DFT code projects the states on free atoms' orbitals, made orthogonal by Löwdin's method, and our own script averages over energy, so counts and shares are approximate.", "A shell's centre is the mean energy of the middle 80% of its filled states, over all its element's atoms, and its marks are the means around their 10% and 90% points. Its count includes its share of the bonds, so a formally empty shell has one too.", "In our tests against measurement (in arXiv:1505.05245 and arXiv:2007.11150), r²SCAN put the d states of Zn and Cd 1.6 to 3.2 eV too high.", "Energies are from the Fermi level, and states are counted down to −12 eV, or −17 for Y 4d and Zn 3d. A shell may have gaps between its marks, so its centre is a mean and needn't be a level. Weight in a distant band can pull a mark far out, and the centre too.", "Densities of states are of both spins, and are converged to about 5%, except beside narrow peaks and in dips. Those at the Fermi level are averaged over about 0.1 eV, so beside a steep edge they take in its tail.", "The rest of the states lies in shells that aren't named, such as most elements' outer s, or in no orbital, as between the atoms. Most metals' empty p shells aren't projected on, so their neighbours' counts and shares take in part of that weight.", "The d shell of Y is wide enough to take in part of the neighbours' states, so its weight in the filled states and at the Fermi level can be too high."], "structure": {"cell": {"a": 3.541, "c": 17.762}, "sites": [["Y", "1a", 0, 0, 0], ["Y", "2g", 0, 0, 0.202], ["Y", "2g", 0, 0, 0.4043], ["Cu", "1d", 0.5, 0.5, 0.5], ["Zn", "2h", 0.5, 0.5, 0.1012], ["Zn", "2h", 0.5, 0.5, 0.3019]], "relaxed_in": "r²SCAN", "starting_structure": "a calculated one from the Alexandria database"}, "values": {"filled_shells": {"Y 4d": {"electrons_per_atom": 2.5, "centre_eV": -1.8, "lower_mark_eV": -4.5, "upper_mark_eV": -0.3}, "Cu 3d": {"electrons_per_atom": 9.7, "centre_eV": -3.14, "lower_mark_eV": -3.4, "upper_mark_eV": -2.8}, "Zn 3d": {"electrons_per_atom": 9.9, "centre_eV": -7.21, "lower_mark_eV": -7.3, "upper_mark_eV": -7.1}}, "states_at_the_fermi_level_per_eV_per_atom": 0.87, "mean_states_per_eV_per_atom_in_ranges_from_the_fermi_level": {"−1.5 to 0 eV": 0.67, "−0.3 to 0 eV": 0.73, "0 to 0.3 eV": 0.83, "0 to 1.5 eV": 0.66}, "shares_at_the_fermi_level_percent": {"Y 4d": 72, "Cu 3d": 1, "Zn 3d": 1, "the rest": 25}, "states_at_the_fermi_level_per_eV_per_atom_of_its_element": {"Y 4d": 1.26, "Cu 3d": 0.099, "Zn 3d": 0.021}}, "ground_state": {"method": "r²SCAN", "program": "our DFT code", "energy_above_hull_meV_per_atom": 6, "magnetic_order": "none"}, "notes_on_the_results": {"notes": ["Within 1.5 eV of the Fermi level the density of states, per eV and atom and averaged over about 0.1 eV, is highest (1.17) at the upper end of that range. Within 1.5 eV of the Fermi level it is lowest (0.16) at +0.95 eV."]}, "run_times": {"this_property": ["Our DFT code, r²SCAN single point with density of states (10 atoms, 300 k-points, 1,444-point k-mesh for the density of states): 18 s on 16 vCPUs (AMD EPYC)."]}}